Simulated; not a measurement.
{"formula": "K2Mn3V2O8(OH)2", "space_group": "C2/m", "property": "band gap and magnetic moments under pressure", "method": {"name": "r²SCAN+U (U = 1.7 eV on Mn and 1 eV on V), from cells of slightly less and more volume with the shape and atoms relaxed, at 0 K", "program": "dft", "known_error": "In our tests of r²SCAN on nine mostly stiff crystals without moments, the gap's dE/d ln V was on average 1.0 eV from the measured one and its dE/dP 7 meV per GPa, though a soft crystal's error per GPa can be many times that, and those tests say nothing of a magnet's slopes."}, "notes": ["The remaining notes are on the crystal's structure and ground state.", "In our tests on oxides of divalent Mn or Ni, the gap in r²SCAN with a U was mostly too narrow, by up to 1.8 eV.", "r²SCAN+U can choose the wrong magnetic order, or give one to a crystal that really has none."], "structure": {"cell": {"a": 15.178, "b": 6.135, "c": 5.374, "beta": 105.13}, "sites": [["K", "4i", 0.2362, 0, 0.2937], ["Mn", "2a", 0, 0, 0], ["Mn", "4h", 0, 0.2655, 0.5], ["V", "4i", 0.379, 0, 0.9076], ["O", "4i", 0.0728, 0, 0.7168], ["O", "4i", 0.2641, 0, 0.8178], ["O", "4i", 0.4147, 0, 0.2436], ["O", "8j", 0.0845, 0.2677, 0.2211], ["H", "4i", 0.1392, 0, 0.7531]], "relaxed_in": "r²SCAN+U (U = 1.7 eV on Mn and 1 eV on V)", "starting_structure": "a measured one from the Crystallography Open Database"}, "values": {"gap_slope_with_pressure_meV_per_GPa": -56.0, "gap_slope_with_log_volume_eV": 3.63, "least_direct_gap_slope_with_log_volume_eV": 3.53, "log_moment_slope_with_log_volume": 0.09, "hydrostatic_bulk_modulus_GPa": 64.9}, "ground_state": {"method": "r²SCAN+U", "program": "dft", "energy_above_hull_meV_per_atom": 0, "band_gap_eV": 2.27, "magnetic_order": "antiferromagnetic"}, "notes_on_the_results": {"notes": ["With 2% less and more volume (steps of 0.02 in ln V), and the shape and atoms relaxed, in the same magnetic order, the pressure changes by +1.39 and −1.20 GPa, which is a bulk modulus of 64.9 GPa. Each 1% of volume changes a by 0.42%, b by 0.33% and c by 0.20%, and the angles too.", "The r²SCAN+U gap changes by −73 meV when squeezed and by +72 meV when stretched, so dE/d ln V is 3.63 eV and dE/dP is −56.0 meV per GPa.", "The least direct gap changes by −72 meV when squeezed and by +70 meV when stretched, so its dE/d ln V is 3.53 eV and its dE/dP is −54.5 meV per GPa.", "The integral of the spin density's size, which is 0.76 μB per atom, changes by −0.19% when squeezed and by +0.17% when stretched, so d ln m/d ln V is 0.09."]}, "run_times": {"this_property": ["r²SCAN+U relaxation in a fixed cell, 11 runs (38 atoms, 100 k-points, spin-polarised): from 2.0 min (3 steps) to 3.5 min (6 steps) on 16 vCPUs (AMD EPYC), summing to 28 min.", "r²SCAN+U single point with band energies, 3 runs (38 atoms, 100 k-points, bands at 40 k-points, spin-polarised): 62 to 83 s each on 16 vCPUs (AMD EPYC), summing to 3.7 min.", "Together these used 8.6 vCPU-hours."]}}